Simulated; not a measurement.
{"formula": "C3H6ClN3O4", "space_group": "Cmc2_1", "property": "effective masses", "method": {"name": "r²SCAN+rVV10 without spin–orbit coupling or phonons, as the bare bands' conductivity masses, averaged over each edge's carriers at 300 K", "program": "The DFT code and BoltzTraP2 26.3.1"}, "notes": ["A carrier's mass is the harmonic mean over directions.", "The distance to the next band is the least at one k-point, among the states within 0.1 eV of the edge.", "Values are capped at 50 mₑ. A heavier mass is only rough, and the interpolation's noise can make it far too light.", "Coordinates of k are in the reciprocal axes of the conventional cell.", "The remaining notes are on the crystal's structure and ground state.", "In a crystal of molecules, the gap in r²SCAN+rVV10 was typically 35 to 45% narrower than by G₀W₀ in our tests."], "caution": "Some of these results are doubtful; see the notes after them.", "structure": {"cell": {"a": 6.506, "b": 10.282, "c": 9.841}, "sites": [["C", "4a", 0, 0.247, 0], ["C", "8b", 0.1644, 0.1436, 0.0234], ["H", "4a", 0, 0.0381, 0.518], ["H", "4a", 0, 0.0424, 0.1749], ["H", "8b", 0.2346, 0.1098, 0.9295], ["H", "8b", 0.2224, 0.3336, 0.6011], ["O", "4a", 0, 0.2353, 0.766], ["O", "4a", 0, 0.4282, 0.855], ["O", "8b", 0.1668, 0.4, 0.1346], ["N", "4a", 0, 0.0507, 0.0701], ["N", "4a", 0, 0.3107, 0.8613], ["N", "4a", 0, 0.3584, 0.1006], ["Cl", "4a", 0, 0.1644, 0.359]], "relaxed_in": "r²SCAN+rVV10", "starting_structure": "a measured one from the Crystallography Open Database"}, "values": {"electron_mass_mₑ": 5.1, "electron_masses_by_direction_mₑ": {"along a": 3.9, "along c": 5.7, "along b": 6.7}, "electron_density_of_states_mass_mₑ": 6.7, "effective_density_of_conduction_states_at_300_K_per_cm3": 4.3e+20, "conduction_bottom_at": "zone-boundary point k = (0.5, 0.5, 0)", "distance_to_the_next_conduction_band_eV": 0.0, "hole_mass_mₑ": 6.6, "hole_masses_by_direction_mₑ": {"along a": 2.4, "along c": 43, "along b": "over 50"}, "hole_density_of_states_mass_mₑ": 10, "effective_density_of_valence_states_at_300_K_per_cm3": 8e+20, "valence_top_at": "zone-boundary point k = (0, 1, 0)", "distance_to_the_next_valence_band_eV": 0.0}, "ground_state": {"method": "r²SCAN+rVV10", "program": "dft", "energy_above_hull_meV_per_atom": 590, "magnetic_order": "none"}, "notes_on_the_results": {"notes": ["Holes, whose edge lies at the zone-boundary point k = (0, 1, 0): 2.42 mₑ along a, 43.2 along c and 67 along b, with a harmonic mean of 6.64. Their density-of-states mass, with all bands and valleys, is 10.0 mₑ. At the edge's own wavevector, the next band lies 0.05 eV lower. Among the states within 0.1 eV of the edge, that vertical distance falls to zero.", "The remaining notes are on the crystal's structure and ground state.", "Its volume ends 5% smaller than in the measured structure from which it began. The calculation leaves out thermal and zero-point expansion."], "on_the_method": {"known_error": "We have no test on crystals of molecules or on bands as narrow as its electrons' and holes', whose masses depend strongly on the functional, and whose real carriers often hop as small polarons."}}, "run_times": {"this_property": ["r²SCAN+rVV10 single point with band energies, 5 runs (34 atoms, 32 k-points): from 21 s (bands at 40 k-points) to 1.8 min (bands at 320 k-points) on 16 vCPUs, summing to 5.0 min.", "BoltzTraP2, band interpolation and Boltzmann transport (34 atoms, 10 bands, 303 irreducible k-points): 8 s on 4 vCPUs (AMD EPYC).", "Together these used 81 vCPU-minutes."]}}